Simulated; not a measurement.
{"formula": "BaCuScTe2Se", "space_group": "Cmcm", "property": "point defect", "of": {"defect": "Cr on Sc's site"}, "method": {"name": "r²SCAN+rVV10 supercell at one k-point, searched from several starting structures in PBEsol, corrected for its size, and set against HSE06's band edges", "program": "VASP 6.6.1, with our DFT code for the band edges and the permittivity, and pydefect 0.10.1 for the correction", "known_error": "Twenty-nine levels of Ti to Cu, nearly all in tetrahedral semiconductors, were 0.2 eV from measured ones on average, but both in gaps of over 3.5 eV were 0.8 too high; formation energies were 0.5 eV off for Schottky and Frenkel pairs, nearly all in halides, and a like calculation of neutral oxygen vacancies was 0.8 eV off."}, "notes": ["Charges from +3 to −1 were calculated, in a supercell of 48 atoms whose images lie 9.6 Å apart. There, at one mean-value k-point, away from Γ, VASP relaxed 29 defect structures with PBEsol, and then, with r²SCAN+rVV10, the best at each charge that the defect held. A relaxation stops, often at its first step in the second functional, once it is predicted to gain under 4 meV more in the first or 8 meV in the second, and that gain is counted. One that runs out of steps may have up to 50 meV left. The size correction (after Kumagai and Oba) uses a static permittivity of 15 to 25 by axis.", "Where Cr has a partly filled d or f shell, its levels are less sure, since r²SCAN misplaces such a shell.", "Only the nearest neighbours are listed, so longer bonds may be left out.", "The remaining notes are on the crystal's structure and ground state.", "r²SCAN+rVV10 puts Cu's and Ag's filled d levels too high, so such a compound's gap is typically 0.6 to 1.1 eV too narrow, and can close.", "With spin–orbit coupling a gap in r²SCAN+rVV10 is usually too narrow, so it needn't be nearer the real one than the gap without."], "caution": "Some of these results are doubtful; see the notes after them.", "structure": {"cell": {"a": 4.225, "b": 14.522, "c": 10.556}, "sites": [["Ba", "4c", 0, 0.2656, 0.25], ["Cu", "4c", 0, 0.5277, 0.25], ["Sc", "4a", 0, 0, 0], ["Te", "8f", 0, 0.3652, 0.5535], ["Se", "4c", 0, 0.9393, 0.25]], "relaxed_in": "r²SCAN+rVV10", "starting_structure": "a calculated one from the Open Quantum Materials Database"}, "values": {"host_band_gap_eV": 1.01, "stable_charges": [0, -1], "transition_levels": [{"charges": "0/-1", "above_valence_band_eV": 0.77, "below_conduction_band_eV": 0.24}], "formation_energy_with_fermi_level_at_valence_band_top_eV": {"0": 0.65, "-1": 1.43}, "formation_energy_with_fermi_level_in_mid_gap_eV": 0.65, "growth_for_these_energies": {"favours_the_defect": "most", "chemical_potentials_from_elements_at_0_K_eV": {"Cr": -0.98, "Sc": -3.59}, "in_equilibrium_with": ["elemental Cu", "solid BaCuScTe₃ from OQMD", "solid BaTe from the Materials Project", "solid CuCr₂Te₄ from the Materials Project"]}, "unpaired_electrons": {"0": 3, "-1": 4}, "capture_of_a_carrier": {"charge_before": -1, "captures": "hole", "zero_phonon_line_eV": 0.77, "relaxation_energy_eV": 0.34, "mean_phonon_energy_meV": 17, "huang_rhys_factor": 19.4, "classical_barrier_to_nonradiative_capture_eV": 0.14, "emission_peak_if_radiative_eV": 0.44, "emission_width_at_300_K_eV": 0.32}}, "ground_state": {"method": "r²SCAN+rVV10", "program": "our DFT code", "energy_above_hull_meV_per_atom": 4, "magnetic_order": "none"}, "notes_on_the_results": {"notes": ["Aligned by the mean electrostatic potential, HSE06's valence-band top lies 0.36 eV below r²SCAN+rVV10's, and its conduction-band bottom 0.14 eV above r²SCAN+rVV10's, whose gap is 0.51 eV with the supercell's settings. These values leave out spin–orbit coupling, which narrows the ground state's gap by 0.14 eV. Unless it is said below, a deep level stays put while those edges move, so its depth changes by that edge's shift.", "At a charge of 0, with three unpaired electrons and 90% of the atoms' spin on one Cr, it has 2 Se at 2.68 Å and 4 Te at 2.83 Å, where Sc had 2 Se at 2.78 Å and 4 Te at 2.93 Å. At a charge of −1, with four unpaired electrons and 92% of the atoms' spin on one Cr, it has 4 Te at 2.86 Å, 2 Se at 2.88 Å and 4 Cu at 3.46 Å, where Sc had 2 Se at 2.78 Å, 4 Te at 2.93 Å and 4 Cu at 3.40 Å.", "These energies put the crystal 4 meV per atom above its competing phases of other formulas, which is within the functional's error, so it is taken as level with them, which narrows the chemical potentials' range or fixes them.", "At a charge of −1 the defect can capture a hole from the valence-band top, which frees 0.77 eV. The atoms then move, by 2.9 amu^½ Å in mass-weighted distance, and give 0.34 eV to phonons, so the emission peaks at 0.44 eV. Of that relaxation, 0.10 eV is the correction for the cell's size, mostly for the ions' polarisation beyond it. The motion and its forces are only those within the cell. By the forces that set off that motion, the phonons' mean energy is 17 meV, and so the Huang–Rhys factor is 19. That makes the band 0.18 eV wide at half its height in the cold, and 0.32 eV at 300 K. The two states' parabolas cross 0.14 eV up, which is the classical barrier to capture without light. Any error in HSE06's gap passes into these energies. Stiff modes rule the phonons' mean energy, so the Huang–Rhys factor is a lower bound. This isn't the light of a transition within Cr's own d or f shells, which wasn't calculated. In our tests in GaN, this method's emission peaks were 0.15 to 0.9 eV too low.", "These numbers aren't settled, and are only for information. With the Fermi level at the valence-band top, the formation energy came out at 4.10 eV at a charge of +3.", "With the Fermi level at the valence-band top, the formation energy is 2.95 eV at a charge of +1. By these runs that charge is never stable, and in a larger cell the defect may not keep it."]}, "run_times": {"this_property": ["Our DFT code, r²SCAN single point, 2 runs (12 atoms): 16 s (48 k-points) and 30 s (144 k-points) on 4 vCPUs (AMD EPYC).", "Our DFT code, r²SCAN single point with band energies (12 atoms, 96 k-points, bands at 99 k-points): 16 s on 16 vCPUs (AMD EPYC).", "Our DFT code, r²SCAN single point with band energies (12 atoms, 96 k-points, bands at 8 k-points): 22 s on 4 vCPUs (AMD EPYC).", "Our DFT code, HSE06 single point with band energies (12 atoms, 81 k-points, bands at 1 k-point): 3.4 min on 16 vCPUs (AMD EPYC).", "Our DFT code, HSE06 single point (12 atoms, 81 k-points): 3.7 min on 16 vCPUs (AMD EPYC).", "Our DFT code, r²SCAN single point with band energies (12 atoms, 81 k-points, bands at 4 k-points): 14 s on 4 vCPUs (Intel Xeon).", "Our DFT code, r²SCAN DFPT Γ-point phonons, permittivity and Born charges with their ground state (12 atoms, 96 k-points, 324-point k-mesh for the density and further k-points of its own for the field's response): 3.1 min on 16 vCPUs (AMD EPYC).", "pydefect, finite-size charge corrections, 30 runs: 2 to 4 s each on 4 vCPUs (AMD EPYC), summing to 76 s.", "Its runs, timed or not, include those on the perfect crystal, and any on an element, but not those behind its hull of competing phases."]}}